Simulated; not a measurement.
{"defect": "H in place of O", "place": "2.0 Å from the electrode's outer plane at interface 1", "stack": "monoclinic HfO₂(010) between TiN(001) electrodes with 3.7 more O per nm²", "series": ["H in place of O, in a stack of monoclinic HfO₂(010) between TiN(001) electrodes with 3.7 more O per nm², by its depth", "Impurities in place of O at interface 1, in a stack of monoclinic HfO₂(010) between TiN(001) electrodes with 3.7 more O per nm², by the element", "H in place of O at the interface, for monoclinic HfO₂ between electrodes, by the electrode"], "model": "The clean cell has 296 atoms and an area of 107 Å², with sides of 10.6 and 10.7 Å. It repeats the electrode and the oxide with no vacuum, so it's a shorted capacitor with two interfaces, whose outer planes of metal are 21.8 Å apart. The electrode is 5 atomic planes of rock-salt TiN(001). It's strained by +2.5% and −3.0% in the plane, to fit the oxide, which has r²SCAN's lattice. The oxide has 4 O atoms beyond its formula for each interface. From interface 1 to 2, its planes of 8 cations have 12, 16, 16, 16, 16, 16, 16 and 12 O atoms before, between and after them. The learned potential PET-MAD annealed its faces from 2200 K, with springs that kept the electrode whole and the layers from mixing. r²SCAN took the lowest of 3 such stacks, tried 14 local disturbances on it (none of the last round lowered it by over 0.06 eV), and relaxed its atoms and period. It is one model, and a real interface has many structures. ", "method": "Plane-wave PAW DFT, with waves that fade out about a cutoff of 510 eV and end at 561, a shifted 2×2×1 k-mesh and 0.2 eV of Gaussian smearing, extrapolated to none. The meta-GGA r²SCAN relaxed all the atoms. The screened hybrid HSE06, the meta-GGA LAK and the GGA PBEsol are single points on its structures. Each functional's last run had a search for lower electronic states, and a free spin unless a note says otherwise. A hybrid gives the oxide the widest gap of these, and is the least suited to the metal. The learned potential PET-MAD relaxed 14 starts at this site. r²SCAN relaxed 3 of the resulting forms. Before r²SCAN's lowest form was chosen, another learned potential relaxed 64 distortions of the best so far, and r²SCAN relaxed 1 of the new forms that it gave. The lattice is the clean stack's. Every formation energy includes r²SCAN's step to a 4×4×1 mesh, which is −0.01 eV. The oxide's band edges are its bulk's in the same functional, lined up by the potential at its inner atoms. The cell is neutral, so any charge on the defect comes from the electrodes, whose Fermi level sets it. Every value is for this cell's 9.4 × 10¹³ defects per cm², with no correction to a lone defect. Inside the oxide that density favours smaller charges, lowers a positive defect's levels and raises a negative one's. No value has vibrations or temperature.", "known_errors": "Against 10 measured barriers for electrons, in stacks with stoichiometric interfaces, HSE06 was 1.34 eV off on average (42% of their size), mostly too low. That failed our check, as it did no better between like cases than predicting no change. Against 8 measured barriers for electrons, in stacks with oxidised interfaces, HSE06 was 0.80 eV off on average (25% of their size), mostly too low. That failed our check, as it did no better between like cases than predicting no change. A defect's shift of the barrier had the measured sign in 9 of 9 cases in HSE06, as a median over sites, though 7 of those medians were under 0.1 eV. No formation energy or size of a shift was checked. Where this model's barriers differ from a real gate's, a defect inside the oxide can take another charge there, and its energy differs by about its charge times that. In r²SCAN, doubling the cell's area (at one k-point) lowered the formation energies of charged defects inside the oxide by 0.07 to 0.21 eV in HfO₂ (four cases, averaging 3.5% of their mean size) and by 0.4 to 0.5 eV in SiO₂ (three, 23%). It moved two in amorphous Al₂O₃ by −0.1 and +0.7 eV, the second of which had rebuilt the small cell's glass, and two at an interface by up to 0.06 eV. A harder search, from other random starts, agreed within 0.02 eV in 22 of 23 sampled cases, and lowered one O vacancy in a glass by 1.4 eV (23%). Both used only PET-MAD. Further starts from another learned potential lowered 5 of 50 cases by over 0.1 eV, by a median of 0.4 eV (19%) and up to 4.8, and the method says whether this case had those. No search annealed, so a lower form can still be missed, above all in a glass.", "conventions": "A formation energy exchanges atoms with H₂ molecules and O₂ molecules. Edges and peaks count from the Fermi level, and the near atoms' places from the defect, with z rising through the oxide from interface 1 to 2. The barrier runs from the Fermi level to the oxide's conduction edge. The bands' shift fades towards a far electrode because the two are shorted. The barrier's shift follows that of the bands back to the nearer interface, and a positive one raises the electrode's effective work function. A peak is one in the density of Kohn–Sham states on the oxide's atoms near the defect, between −5 and +2.8 eV, and isn't a charge transition level. An orbital of both spins that lay wholly on those atoms would count as two states.", "the_site_in_the_clean_stack_in_r²SCAN": [{"atom": "O126", "bonds_angstrom": ["Ti 2.00", "Hf 2.12", "Hf 2.17"], "bader_charge": -1.35}], "formation_energy_eV": {"HSE06": 4.53, "LAK": 4.72, "r²SCAN": 4.63, "PBEsol": 4.2}, "electron_barrier_of_the_clean_interface_eV": {"HSE06": 1.96, "LAK": 1.81, "r²SCAN": 1.71, "PBEsol": 1.47}, "shift_of_that_barrier_eV": {"HSE06": -0.02, "LAK": -0.05, "r²SCAN": -0.05, "PBEsol": -0.04}, "agreement_of_the_functionals": {"formation_energy": "the same sign in all, with a spread of 0.52 eV, or 12% of its mean size", "shift_of_the_barrier": "within 0.02 eV of zero in some, with a spread of 0.03 eV"}, "relaxed_structure": {"r²SCAN": {"bonds_angstrom": {"H297": {"Ti115": 2.1, "Hf131": 2.22, "Hf134": 2.23}}, "broken_bonds_angstrom": {"Hf130–O149": 3.13}, "largest_move_of_a_host_atom_angstrom": {"within 5 Å": 0.39, "beyond": 0.1}, "near_atoms_angstrom": {"H297": [0.0, 0.0, 0.0], "Ti115": [0.25, 0.18, -2.08], "Hf131": [0.6, -1.9, 0.97], "Hf134": [-1.8, 0.63, 1.16], "O147": [-0.61, -0.81, 2.38], "O138": [-0.13, 1.61, 2.12], "O122": [-2.38, -1.26, 0.11], "N98": [-0.04, -1.84, -2.05], "N117": [-1.78, 0.62, -2.05], "O292": [-1.28, 2.49, 0.07], "O289": [2.35, 1.78, 0.13], "Hf130": [0.66, 2.81, 0.71], "N116": [0.59, 2.36, -1.92], "O143": [2.05, -0.71, 2.22], "N97": [2.33, -0.19, -2.05], "O121": [2.2, -2.23, -0.06], "Ti110": [-2.18, -1.47, -1.81]}}}, "electrons": {"HSE06": {"oxide_edges_nearest_the_defect_in_the_clean_stack_eV": {"valence": -3.72, "conduction": 1.96}, "those_edges_as_the_layer_of_defects_shifts_them_eV": {"valence": -3.73, "conduction": 1.95}, "peaks_that_it_adds_in_that_gap": "none found", "bader_electrons_gained_by_the_electrode": 0.57, "bader_charges": {"H297": -0.66, "Ti115": 1.92, "Hf131": 2.71, "Hf134": 2.75}, "their_changes_from_the_clean_stack": {"Ti115": -0.17, "Hf131": -0.05, "Hf134": -0.05}, "spin_on_the_near_atoms_muB": 0.0, "shift_of_the_oxide's_bands_eV_by_distance_from_that_interface": {"5 Å": -0.01, "8 Å": 0.01, "11 Å": 0.01, "14 Å": 0.02, "18 Å": 0.04}}, "LAK": {"oxide_edges_nearest_the_defect_in_the_clean_stack_eV": {"valence": -2.99, "conduction": 1.81}, "those_edges_as_the_layer_of_defects_shifts_them_eV": {"valence": -3.03, "conduction": 1.78}, "peaks_that_it_adds_in_that_gap": "none found", "bader_electrons_gained_by_the_electrode": 0.54, "bader_charges": {"H297": -0.69, "Ti115": 1.94, "Hf131": 2.71, "Hf134": 2.75}, "their_changes_from_the_clean_stack": {"Ti115": -0.14, "Hf131": -0.05, "Hf134": -0.04}, "spin_on_the_near_atoms_muB": 0.0, "shift_of_the_oxide's_bands_eV_by_distance_from_that_interface": {"5 Å": -0.04, "8 Å": -0.02, "11 Å": -0.01, "14 Å": -0.01, "18 Å": 0.01}}, "r²SCAN": {"oxide_edges_nearest_the_defect_in_the_clean_stack_eV": {"valence": -2.87, "conduction": 1.71}, "those_edges_as_the_layer_of_defects_shifts_them_eV": {"valence": -2.91, "conduction": 1.68}, "peaks_that_it_adds_in_that_gap": "none found", "bader_electrons_gained_by_the_electrode": 0.54, "bader_charges": {"H297": -0.66, "Ti115": 1.88, "Hf131": 2.66, "Hf134": 2.7}, "their_changes_from_the_clean_stack": {"Ti115": -0.15, "Hf131": -0.05, "Hf134": -0.05}, "spin_on_the_near_atoms_muB": 0.0, "shift_of_the_oxide's_bands_eV_by_distance_from_that_interface": {"5 Å": -0.03, "8 Å": -0.02, "11 Å": -0.01, "14 Å": -0.01, "18 Å": 0.01}}, "PBEsol": {"oxide_edges_nearest_the_defect_in_the_clean_stack_eV": {"valence": -2.5, "conduction": 1.47}, "those_edges_as_the_layer_of_defects_shifts_them_eV": {"valence": -2.54, "conduction": 1.44}, "peaks_that_it_adds_in_that_gap": "none found", "bader_electrons_gained_by_the_electrode": 0.52, "bader_charges": {"H297": -0.61, "Ti115": 1.77, "Hf131": 2.54, "Hf134": 2.58}, "their_changes_from_the_clean_stack": {"Ti115": -0.15, "Hf131": -0.06, "Hf134": -0.05}, "spin_on_the_near_atoms_muB": 0.0, "shift_of_the_oxide's_bands_eV_by_distance_from_that_interface": {"5 Å": -0.03, "8 Å": -0.02, "11 Å": -0.01, "14 Å": -0.01, "18 Å": 0.01}}}, "run_times": ["search of the defect's forms with the learned potential PET-MAD (296 atoms): 210 s on 16 vCPUs (AMD EPYC).", "relaxation with r²SCAN, 5 runs (296 atoms): 136 to 555 s each on 16 vCPUs (AMD EPYC).", "single point with r²SCAN, 4 runs (296 atoms): 256 to 1,305 s each on 32 vCPUs (AMD EPYC, Intel Xeon).", "relaxations with a learned potential, and not DFT (296 atoms): 14 s on one shared H100.", "single point with HSE06 (296 atoms): 221 s on one H100.", "single point with HSE06 (296 atoms): 258 s on one H200.", "single point with LAK, 2 runs (296 atoms): 731 to 1,851 s each on 32 vCPUs (AMD EPYC, Intel Xeon).", "single point with PBEsol, 2 runs (296 atoms): 474 to 1,116 s each on 32 vCPUs (AMD EPYC, Intel Xeon)."]}